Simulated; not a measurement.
{"formula": "Sc4N2S3", "space_group": "C2/m", "property": "phonon spectrum", "method": {"name": "harmonic phonons by finite displacements in r²SCAN", "program": "The DFT code for the forces and phonopy 4.13 for the interpolation, with our own scripts for the force constants and sums", "known_error": "In our tests of r²SCAN on insulators without moments, the highest optical frequency at Γ, without any longitudinal shift, was typically 1.3% from the measured one (91 crystals) and the entropy at 298 K 1.2% (62), with nine in ten within about 6 and 4%, but one soft polar mode was 30% too low."}, "notes": ["The force constants are from frozen waves at 6 distinct wavevectors, on a superlattice that is at least 7 Å across.", "The LO–TO splitting is from Born charges and ε∞ found by perturbation theory with r²SCAN.", "The optical frequencies at Γ are without the shift of the longitudinal modes.", "On a superlattice under 10 Å across the displacements may be off by 5% or more, since it has few of the long waves on which they rest.", "The sums over the modes are given whether or not the crystal survives to each temperature, and leave out anharmonicity and thermal expansion.", "An instability between the calculated wavevectors could be missed, as could a weak one to a uniform strain.", "The Debye temperature is that of a Debye spectrum with the same mean frequency, and can lie far from the usual one, which rests on the sound waves.", "The dispersion's lines are in the reciprocal axes of the conventional cell, and run from Γ up to the wave that doubles the primitive cell. A point with * is interpolated, which is least sure for the lowest branches, and can make a real mode imaginary. At ζ = 0 the longitudinal modes have their shift for that direction. On a superlattice under 10 Å across, a low mode with * can be off by half or more, as one was in our test of HfVGe.", "Wavevectors q are in the reciprocal axes of the conventional cell.", "The remaining notes are on the crystal's structure and ground state.", "The gap in r²SCAN is typically 20 to 30% too narrow, by our tests."], "structure": {"cell": {"a": 12.094, "b": 3.582, "c": 9.165, "beta": 127.75}, "sites": [["Sc", "4i", 0.2345, 0, 0.3511], ["Sc", "4i", 0.4386, 0, 0.1515], ["N", "4i", 0.3597, 0, 0.6346], ["S", "2a", 0, 0, 0], ["S", "4i", 0.1741, 0, 0.7803]], "relaxed_in": "r²SCAN", "starting_structure": "a calculated one from the Materials Project"}, "values": {"has_imaginary_modes": false, "highest_frequency_cm-1": 794, "optical_frequencies_at_gamma_cm-1": [134, 135, 152, 157, 179, 197, 216, 227, 254, 268, 273, 275, 276, 307, 310, 333, 344, 375, 377, 422, 435, 512, 649, 734], "highest_longitudinal_frequency_at_gamma_cm-1": 794, "frequencies_at_zone_boundary_cm-1": {"q = (0, 0, 1/2)": [70, 89, 90, 97, 121, 148, 175, 180, 210, 224, 237, 242, 254, 256, 273, 275, 310, 317, 337, 372, 382, 382, 419, 432, 512, 736, 776], "q = (1, 0, 1/2)": [73, 100, 118, 128, 138, 147, 163, 179, 183, 207, 218, 244, 248, 260, 275, 286, 301, 316, 341, 367, 378, 396, 435, 442, 567, 664, 747], "q = (1, 0, 0)": [101, 119, 130, 136, 136, 139, 157, 161, 181, 213, 227, 248, 250, 266, 274, 286, 304, 312, 316, 367, 381, 407, 430, 432, 547, 683, 767], "q = (1/2, 1/2, 0)": [131, 141, 152, 156, 173, 176, 206, 207, 227, 231, 235, 252, 261, 280, 302, 307, 313, 321, 332, 352, 352, 425, 437, 482, 488, 684, 690], "q = (1/2, 1/2, 1/2)": [133, 140, 152, 170, 172, 181, 195, 208, 222, 230, 235, 255, 255, 278, 303, 309, 314, 322, 322, 344, 366, 427, 437, 488, 488, 681, 690]}, "dispersion_cm-1": {"(ζ, 0, 0)": {"ζ = 0": [0, 0, 0, 134, 152, 152, 157, 179, 206, 216, 227, 253, 272, 273, 275, 276, 307, 323, 344, 354, 375, 377, 422, 435, 529, 734, 769], "ζ = 1/2*": [70, 74, 106, 130, 136, 148, 162, 169, 188, 219, 237, 250, 254, 268, 272, 282, 303, 311, 336, 358, 379, 396, 422, 433, 542, 712, 766], "ζ = 1": [101, 119, 130, 136, 136, 139, 157, 161, 181, 213, 227, 248, 250, 266, 274, 286, 304, 312, 316, 367, 381, 407, 430, 432, 547, 683, 767]}, "(0, ζ, 0)": {"ζ = 0": [0, 0, 0, 134, 135, 152, 163, 179, 197, 216, 227, 254, 268, 273, 276, 307, 310, 311, 333, 344, 375, 422, 435, 512, 537, 649, 734], "ζ = 1/2*": [134, 140, 156, 163, 174, 180, 202, 209, 212, 225, 241, 252, 259, 280, 304, 308, 314, 316, 331, 351, 357, 428, 434, 478, 498, 685, 685], "ζ = 1": [101, 119, 130, 136, 136, 139, 157, 161, 181, 213, 227, 248, 250, 266, 274, 286, 304, 312, 316, 367, 381, 407, 430, 432, 547, 683, 767]}, "(0, 0, ζ)": {"ζ = 0": [0, 0, 0, 134, 151, 152, 157, 179, 197, 216, 227, 253, 271, 273, 275, 276, 309, 333, 344, 352, 375, 377, 422, 435, 512, 734, 780], "ζ = 1/4*": [39, 50, 77, 119, 128, 155, 169, 173, 213, 217, 226, 254, 256, 273, 274, 275, 309, 321, 341, 363, 379, 379, 421, 434, 512, 735, 778], "ζ = 1/2": [70, 89, 90, 97, 121, 148, 175, 180, 210, 224, 237, 242, 254, 256, 273, 275, 310, 317, 337, 372, 382, 382, 419, 432, 512, 736, 776]}}, "density_of_states": {"bin_width_cm-1": 40, "percent_of_modes": [0, 1, 4, 13, 11, 10, 12, 15, 9, 3, 6, 5, 3, 1, 0, 0, 2, 3, 2, 0]}, "mean_frequency_cm-1": 301, "mean_frequency_by_element_cm-1": {"Sc": 248, "N": 498, "S": 241}, "debye_temperature_of_the_mean_frequency_K": 578, "widest_gap_cm-1": 71, "branch_groups": [{"branches": 25, "range_cm-1": [0, 577], "kinetic_energy_percent": {"Sc": 47, "S": 36, "N": 17}}, {"branches": 2, "range_cm-1": [648, 794], "kinetic_energy_percent": {"N": 91}}], "zero_point_energy_meV_per_atom": 56.0, "vibrational_free_energy_meV_per_atom": {"50 K": 56, "100 K": 55, "200 K": 45, "298 K": 27, "600 K": -66, "1000 K": -247}, "vibrational_entropy_J_per_K_mol_atoms": {"50 K": 0.8, "100 K": 4.5, "200 K": 13.7, "298 K": 21.2, "600 K": 36.9, "1000 K": 49.2}, "isochoric_heat_capacity_J_per_K_mol_atoms": {"50 K": 2.5, "100 K": 9.0, "200 K": 17.2, "298 K": 20.6, "600 K": 23.7, "1000 K": 24.5}, "isochoric_specific_heat_at_298_K_J_per_g_K": 0.609, "mean_on_site_force_constant_N_per_m": {"Sc": 194, "N": 226, "S": 123}, "rms_displacement_along_one_axis_at_298_K_Å": {"Sc": 0.072, "N": 0.075, "S": 0.083}, "rms_displacement_along_one_axis_at_0_K_Å": {"Sc": 0.043, "N": 0.054, "S": 0.05}, "rms_displacement_by_axis_at_298_K_Å": {"Sc": {"a": 0.074, "b": 0.069, "c": 0.073}, "N": {"a": 0.082, "b": 0.073, "c": 0.077}, "S": {"a": 0.077, "b": 0.071, "c": 0.082}}}, "ground_state": {"method": "r²SCAN", "program": "dft", "energy_above_hull_meV_per_atom": 43, "magnetic_order": "none"}, "notes_on_the_results": {"notes": ["The zone's boundary is listed only where a wave doubles the cell. The softest mode there has 51% of its kinetic energy on Sc and 43% on S, and moves the atoms mostly along a. S moves furthest."]}, "run_times": {"this_property": ["r²SCAN single point, 21 runs (9 atoms, 192 k-points): 15 to 28 s each on 4 vCPUs (AMD EPYC), summing to 8.7 min.", "r²SCAN single point, 60 runs (18 atoms, 96 k-points): 13 to 23 s each on 16 vCPUs, summing to 16 min.", "r²SCAN DFPT permittivity and Born charges with their ground state (9 atoms, 108 k-points, further k-points of its own for the field's response): 16 s on 16 vCPUs (AMD EPYC).", "phonopy, phonon spectrum and thermal properties from given force constants (9 atoms): 3 s on 4 vCPUs (Intel Xeon).", "phonopy, phonon density of states from given force constants (9 atoms): 2 s on 4 vCPUs (Intel Xeon).", "phonopy, phonon dispersion from given force constants (9 atoms): 1 s on 4 vCPUs (Intel Xeon).", "Together these used 5.0 vCPU-hours."]}}